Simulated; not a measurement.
{"formula": "SrIn4", "space_group": "I4/mmm", "property": "Seebeck coefficient against doping and temperature", "of": {"carriers": "electrons"}, "method": {"name": "Boltzmann equation at a constant relaxation time, on r²SCAN's bands with spin–orbit coupling", "program": "The DFT code and BoltzTraP2 26.3.1", "known_error": "In our tests on six undoped semimetals at 300 K, it had the wrong sign in four, and missed the measured coefficients by 9 to 177 μV/K. In later tests with the DFT code on ScAs and WSi₂, whose bands overlap by over 1 eV, it had the right signs, and missed their small coefficients by up to 7 μV/K. Our only test on a doped crystal whose bands overlap by over 0.1 eV in r²SCAN was Cu₃SbSe₄, which is really a semiconductor, and there it missed measured coefficients by up to 340 μV/K."}, "notes": ["Each mass is that of one parabolic band with as many electrons and the same conductivity or Seebeck coefficient. Those are of the electrons alone, and count the undoped crystal's own among them.", "The values without an axis are for grains of all orientations side by side.", "While one sign of carrier conducts, the coefficient depends on how the relaxation time changes with energy, and not on its length. The second set of values has scattering in proportion to the density of states, which in doped crystals missed measurements by more, nearly always falling short, and sometimes had the wrong sign. Among undoped semimetals it had the measured sign in CoSi, NbP, NbAs, TaAs and ScAs, but on r²SCAN's bands not in Fe₂VAl.", "Doping only moves the Fermi level in the static crystal's bands, which is crude at 10²¹ per cm³. Phonon drag and polarons are left out, and whether the crystal can be so doped or so heated isn't calculated."], "caution": "Some of these results are doubtful; see the notes after them.", "structure": {"cell": {"a": 4.905, "c": 12.128}, "sites": [["Sr", "2a", 0, 0, 0], ["In", "4d", 0, 0.5, 0.25], ["In", "4e", 0, 0, 0.3856]], "relaxed_in": "r²SCAN", "starting_structure": "a calculated one from the Materials Project"}, "values": {"seebeck_coefficient_microvolt_per_K": null}, "ground_state": {"method": "r²SCAN", "program": "dft", "energy_above_hull_meV_per_atom": 0, "magnetic_order": "none"}, "notes_on_the_results": {"notes": ["The interpolation misses further points by about 26 meV and puts a band edge 42 meV beyond every calculated level, which is more than our check allows. So the figures are only a guide, and aren't counted as this crystal's values.", "The undoped crystal's own electrons and holes change the coefficient by 10 μV/K or more up to 10²⁰ per cm³ at 300 K, up to 10²¹ at 600 K and up to 10²¹ at 900 K, and the second set's often at heavier doping and lower temperature too. Those values, of which some even have their sign reversed, hang on the overlap, and on giving electrons and holes the same relaxation time. r²SCAN can close a real gap.", "The bands have an overlap of 1.17 eV, against an overlap of 1.01 eV without spin–orbit coupling. A narrow gap or an overlap can change much with the method, and these results with it.", "Within 0.3 eV of their bottom, the conduction bands have minima at a point near k = (0.11, 0.11, 0) (4 valleys) and at a point near k = (0.26, 0, 0) (4 valleys, 0.22 eV higher). Here k is in the reciprocal axes of the conventional cell. Valleys with a barrier of under 15 meV between them count as one.", "BoltzTraP2 interpolated the bands from 700 k-points that symmetry leaves distinct, and misses further points in and around the overlap by about 26 meV.", "If the real crystal has a gap, even HSE06 may leave it too narrow or closed, since the structure was relaxed without one, which can move the bonds that set it.", "The undoped values hang on the overlap, and the coefficient above all on the assumption that electrons and holes have the same relaxation time. At 900 K the two sets disagree even in its sign, so the bands alone don't settle it.", "The highest power factor is sought among the dopings of 10¹⁷ to 10²¹ per cm³ that give the coefficient the carriers' own sign, and leave the Fermi level within 0.5 eV of the overlap. At 300, 600 and 900 K it is still rising at one of those limits. At 300, 600 and 900 K its coefficient is under 100 μV/K in size, so the carriers' own conduction of heat would leave a poor thermoelectric."]}, "run_times": {"this_property": ["r²SCAN+SOC single point with band energies, 4 runs (5 atoms, 400 k-points): from 10 s (bands at 30 k-points) to 45 s (bands at 184 k-points) on 16 vCPUs, summing to 1.7 min.", "BoltzTraP2, band interpolation and Boltzmann transport (5 atoms, 7 bands, 700 irreducible k-points): 24 s on 4 vCPUs (Intel Xeon).", "BoltzTraP2, band interpolation and search for valleys (5 atoms, 7 bands, 700 irreducible k-points): 22 s on 4 vCPUs (Intel Xeon).", "Together these used 31 vCPU-minutes."]}}